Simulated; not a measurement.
{"formula": "Mn7SiO12", "space_group": "I4_1/acd", "property": "the elastic constants, and the bulk, shear and Young's moduli", "method": {"name": "small strains, starting from the crystal as relaxed in r²SCAN+U (U = 1.7 eV on Mn)", "program": "our DFT code", "run_in": "r²SCAN+U", "as_run": ["Our DFT code strained the relaxed crystal, in r²SCAN+U."], "in_general": "The cell is strained slightly along each independent direction, its atoms are relaxed, and the elastic constants are read from the stresses, in the ground state's own method and magnetic order. The moduli are Hill's means for a dense polycrystal at 0 K. They say how a perfect crystal gives at first, and nothing of when it yields or breaks. Our DFT code, VASP or ABINIT gives the forces and stresses, and our own scripts fit the constants to them. Outside our DFT code they also relax the atoms, and they correct VASP's stress for its cutoff."}, "notes": ["Our DFT code strained the relaxed crystal, in r²SCAN+U."], "values": {"bulk_modulus_in_GPa": 183, "shear_modulus_in_GPa": 66, "Young's_modulus_in_GPa": 178}, "structure": {"origin_choice": 2, "cell": {"a": 9.469, "c": 18.76}, "sites": [["Mn", "8b", 0, 0.25, 0.125], ["Mn", "16c", 0, 0, 0], ["Mn", "16e", 0.0344, 0, 0.25], ["Mn", "16f", 0.2326, 0.4826, 0.125], ["Si", "8a", 0, 0.25, 0.375], ["O", "32g", 0.0791, 0.1351, 0.9249], ["O", "32g", 0.1049, 0.1022, 0.6953], ["O", "32g", 0.144, 0.0738, 0.057]], "relaxed_in": "r²SCAN+U (U = 1.7 eV on Mn)", "starting_structure": "a measured one from the Crystallography Open Database"}, "notes_on_the_results": {"notes": ["Elastic constants in GPa (atoms relaxed under strains of about 1%, x along a and y in the plane of a and b): C₁₁ = 276, C₁₂ = 128, C₁₃ = 133, C₃₃ = 309, C₄₄ = 71.7, C₆₆ = 42.0.", "A polycrystal, by Hill's mean: bulk modulus 183 GPa, shear modulus 66.4 GPa, Young's modulus 178 GPa, Poisson's ratio 0.34."]}, "run_times": {"this_calculation": ["Our DFT code, r²SCAN+U relaxation in a fixed cell for the elastic constants, 5 runs (80 atoms, 75 k-points, spin-polarised): from 2.2 min (2 steps) to 18 min (6 steps) on 16 vCPUs, summing to 53 min.", "Our DFT code, r²SCAN+U single point for the elastic constants (80 atoms, 75 k-points, spin-polarised): 62 s on 16 vCPUs (AMD EPYC).", "Together these used 14 vCPU-hours."]}}